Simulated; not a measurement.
{"formula": "Sr3Fe2O8", "space_group": "C2/m", "property": "surface energy and band edges", "of": {"face": "(0 0 1)", "termination": "Sr, with 2 O at 0.50 Å beneath it as cut"}, "method": {"name": "r²SCAN on a slab, with HSE06 for the band edges that are marked so", "program": "dft", "known_error": "Magnets with a gap are untested, and on ten faces of other crystals ionisation energies were on average 0.8 eV too low in r²SCAN and 0.4 eV off in HSE06, and up to 1.7 and 1.1 too low."}, "notes": ["The slab was started in the crystal's magnetic order, and no other was tried at the face.", "The moments are sizes, for each element's outermost atoms, however deep those lie. Each is within a sphere whose radius is about 0.4 of its atom's shortest bond, so a change in that bond at the face changes the value by that alone.", "The cut breaks 23.0 Sr–O (2.63 to 2.65 Å) bonds per nm², for the two new faces together.", "The slab's atoms weren't shaken in DFT, so any distortion that orders the orbitals at the face may have been missed. In our tests with a U on six faces whose ions have a choice of orbitals, shaking lowered two surface energies, by 12 and 23%.", "The slab is bare and stoichiometric. A learned potential (PET-OMat) chose its cut and starting positions, from which r²SCAN relaxed it, with its middle held. A reconstruction may have been missed.", "The remaining notes are on the crystal's structure and ground state.", "r²SCAN can choose the wrong magnetic order, or give one to a crystal that really has none."], "caution": "Some of these results are doubtful; see the notes after them.", "structure": {"cell": {"a": 9.439, "b": 5.522, "c": 7.463, "beta": 113.95}, "sites": [["Sr", "2a", 0, 0, 0], ["Sr", "4i", 0.2061, 0, 0.6152], ["Fe", "4i", 0.4071, 0, 0.2152], ["O", "4i", 0.2648, 0, 0.2972], ["O", "4i", 0.3017, 0, 0.9687], ["O", "8j", 0.0297, 0.2611, 0.311]], "relaxed_in": "r²SCAN", "starting_structure": "a calculated one from the Alexandria database", "slab": {"atoms": 78, "thickness_A": 20.5, "surface_cell": {"a": 5.52, "b": 9.44, "gamma": 90.0}}}, "values": {"surface_energy_J_per_m2": 0.66, "ionisation_energy_eV": 3.12, "electron_affinity_eV": 2.79, "ionisation_energy_hse06_eV": 4.35, "electron_affinity_hse06_eV": 2.68, "gap_at_face_eV": 0.33, "tensile_surface_stress_averaged_over_directions_N_per_m": 0.9, "outer_atoms_move_out_from_slab_middle_A": {"Sr": -0.14}, "moment_within_spheres_of_topmost_atoms_μB": {"Fe": 2.08}, "their_moment_within_spheres_in_the_crystal_μB": {"Fe": 2.09}}, "ground_state": {"method": "r²SCAN", "program": "dft", "energy_above_hull_meV_per_atom": 59, "magnetic_order": "antiferromagnetic"}, "notes_on_the_results": {"notes": ["Relaxed in a learned potential, the crystal itself gains a little by distorting, which may have lowered this surface energy by up to 0.04 J/m².", "The surface stress isn't converged with thickness: a thinner slab gives 1.2 N/m.", "In r²SCAN+U (U = 2.5 eV on Fe) the crystal has a gap of 0.39 eV. Here it's relaxed and cut without the U, which our slabs keep only for closed shells, or for magnets with a clear gap. The slab's d or f electrons may still have settled in other orbitals than the crystal's, which isn't checked directly.", "The remaining notes are on the crystal's structure and ground state.", "The crystal's relaxation began in space group R-3m with 13 atoms in the primitive cell, and didn't keep that symmetry.", "Without a U, the gap in r²SCAN of a compound with moments on an open d shell can be several times too narrow."]}, "run_times": {"this_property": ["The learned potential PET-OMat, first guess at the structure, which DFT may not use (26 atoms): 10 s on 4 vCPUs (AMD EPYC).", "The learned potential PET-OMat, screening and relaxations of candidate slabs, 4 runs: from 3.5 min (at most 96 atoms, 1 face) to 8.6 min (at most 200 atoms, 4 faces) on 16 vCPUs (AMD EPYC), summing to 24 min.", "r²SCAN relaxation in a fixed cell, 8 runs (spin-polarised, cell with vacuum): from 4.3 min (52 atoms, 12 k-points, 9 steps) to 37 min (182 atoms, 6 k-points, 10 steps) on 16 vCPUs (Intel Xeon), summing to 2.0 h.", "r²SCAN relaxation in a fixed cell (130 atoms, 20 k-points, spin-polarised, cell with vacuum, 18 steps): 37 min on 32 vCPUs (Intel Xeon).", "r²SCAN single point, 14 runs (spin-polarised): from 64 s (26 atoms, 96 k-points) to 12 min (130 atoms, 12 k-points, cell with vacuum) on 16 vCPUs (Intel Xeon), summing to 67 min.", "r²SCAN single point, 2 runs (130 atoms, 40 k-points, spin-polarised, cell with vacuum): 13 to 34 min each on 32 vCPUs (Intel Xeon).", "r²SCAN single point with band energies, 3 runs (spin-polarised, cell with vacuum): from 4.8 min (78 atoms, 18 k-points, bands at 18 k-points) to 27 min (182 atoms, 6 k-points, bands at 14 k-points) on 16 vCPUs (Intel Xeon), summing to 46 min.", "r²SCAN single point with band energies, 2 runs (13 atoms, bands at 1 k-point, spin-polarised): 23 s (48 k-points) and 38 s (108 k-points) on 4 vCPUs (Intel Xeon).", "HSE06 single point with band energies (13 atoms, 48 k-points, bands at 3 k-points, spin-polarised): 98 s on 16 vCPUs (Intel Xeon).", "HSE06 single point, 2 runs (6 k-points, spin-polarised, cell with vacuum): 7.0 min (52 atoms) and 23 min (78 atoms) on 16 vCPUs (Intel Xeon).", "Together these used 122 vCPU-hours.", "These runs were for 4 cuts of its faces together."]}}